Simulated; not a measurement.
{"formula": "BaCa4Se5", "space_group": "C2/m", "property": "refractive index and optical absorption", "method": {"name": "r²SCAN+rVV10 by independent particles, moved to HSE06's gap, without excitons, local fields, phonons or spin–orbit coupling", "program": "dft", "known_error": "In our tests on 54 crystals with direct gaps over 1.2 eV, it missed the refractive index measured below the gap by 3% on average, while Abbe numbers were about a quarter too high, and absorption near the edge was often only half the measured."}, "notes": ["The onsets share the error of HSE06's gap. In our tests on 150 semiconductors to which it gave 1 to 4 eV, HSE06 missed the measured gap by 0.3 eV on average, and was up to about 1 eV too narrow in ionic ones.", "Coordinates of k are in the reciprocal axes of the conventional cell.", "The remaining notes are on the crystal's structure and ground state.", "The gap in r²SCAN+rVV10 is typically 20 to 30% too narrow, by our tests."], "caution": "Some of these results are doubtful; see the notes after them.", "values": {"refractive_index_at_long_wavelengths": 2.25, "electronic_permittivity": 5.04, "refractive_index_at_589_nm": 2.36, "birefringence_at_long_wavelengths": 0.006, "birefringence_at_589_nm": 0.008, "abbe_number": 14, "onset_of_direct_absorption_at_1_per_μm_eV": 3.52, "onset_above_band_gap_eV": 0.67, "onset_of_direct_absorption_at_10_per_μm_eV": 3.75, "direct_absorption_at_589_nm_per_μm": 0, "efficiency_of_an_ideal_solar_cell_0.5_μm_thick_by_direct_absorption_percent": 1.0}, "structure": {"cell": {"a": 14.204, "b": 4.271, "c": 10.528, "beta": 119.5}, "sites": [["Ba", "2a", 0, 0, 0], ["Ca", "4i", 0.2003, 0, 0.7922], ["Ca", "4i", 0.4026, 0, 0.5984], ["Se", "2c", 0, 0, 0.5], ["Se", "4i", 0.2058, 0, 0.3143], ["Se", "4i", 0.3904, 0, 0.1106]], "relaxed_in": "r²SCAN+rVV10", "starting_structure": "a calculated one from the Alexandria database"}, "ground_state": {"method": "r²SCAN+rVV10", "program": "dft", "energy_above_hull_meV_per_atom": 38, "magnetic_order": "none"}, "notes_on_the_results": {"notes": ["Every transition is moved up by 0.53 eV, which makes the least direct gap 3.40 eV, as in HSE06. The band gap in HSE06 is 2.85 eV, and without phonons nothing is absorbed between the two.", "The transition across r²SCAN+rVV10's least direct gap, at a point near k = (0.7, 0, −0.1), is weak: its Kane energy 2|p|²/m is 0.03 eV, as a mean over polarisations. The first transition at that point whose mean Kane energy is 1 eV or more lies 0.33 eV higher.", "The polarisations' onsets lie close together: their spread, from where one reaches 1 per μm to where all do, is 0.04 eV.", "Up to 10 eV, the mean ε₂, smoothed, has a peak of 8.0 at 6.6 eV.", "Sunlight (AM1.5G) offers 2.8 mA/cm² above the band gap of 2.85 eV, of which a film 500 nm thick on a mirror, with no reflection at its front, absorbs 0.4 by direct transitions. With only the radiative loss of a perfect absorber with that gap, a film's efficiency would be 1.0%. With so indirect a gap a real film also absorbs with a phonon's help, as silicon does, and could be far more efficient.", "Spin–orbit coupling, which is left out, narrows the least direct gap by 0.10 eV, and may move the onsets by as much."]}, "run_times": {"this_property": ["HSE06 single point with band energies (10 atoms, 36 k-points, bands at 5 k-points): 33 s on 16 vCPUs (AMD EPYC).", "r²SCAN+rVV10 single point with independent-particle optics, 2 runs (10 atoms, 81 k-points): 41 s (1 k-point for the optics, 47 empty bands) and 19 min (75 empty bands) on 4 vCPUs (AMD EPYC).", "Together these used 89 vCPU-minutes."]}}